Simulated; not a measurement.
{"series": "Loss of an alkene from X in WX5, in the gas", "what_changes": "the ligand X", "about": "These values are gathered from the members' own records, and the series may have further members that aren't given here. A pair of members is compared in the methods that have both. The methods disagree on it if two put it in opposite orders, each by more than any stated margin, and it's otherwise too close to tell if one is within that margin. Signs are counted likewise. A percentage is null where the mean size is within the margin. Agreement between methods doesn't show that they're right.", "quantities": [{"quantity": "the reaction's enthalpy at 298 K, in kJ/mol", "methods_and_checks": ["Single points, in Gaussian bases, on PBE0-D3(BJ) structures, with shared vibrational and spin–orbit terms. CCSD(T) is in a triple-zeta basis, with MP2's correction to quadruple zeta. A member may never have been made. The check that follows covers only the members that are marked as within it. On 16 measured enthalpies of reductive elimination (of H2, CH4, SiH4 or a halogen, mostly from groups 13 and 14), ωB97M-V is off by a mean of 11 kJ/mol (3.7%), and passes the marks that were set beforehand."], "members": [{"member": "W(NEtMe)5 (X = NEtMe, ethylmethylamido)", "ωB97M-V": 70.9, "PBE0-D3(BJ)": 82.7, "r²SCAN-D4": 74.4, "ωB97M(2)": 73.4}, {"member": "W(NEt2)5 (X = NEt2, diethylamido)", "ωB97M-V": 39.5, "PBE0-D3(BJ)": 50.5, "r²SCAN-D4": 42.9, "ωB97M(2)": 45.8}, {"member": "W(OEt)5 (X = OEt, ethoxo)", "note": "The DFT code warned of the saddle in r²SCAN-D4 (changed spin), so that method's value is less sure.", "ωB97M-V": 60.4, "PBE0-D3(BJ)": 72.9, "r²SCAN-D4": 67.1, "ωB97M(2)": 64.5}, {"member": "W(OiPr)5 (X = OiPr, isopropoxo)", "ωB97M-V": 67.9, "PBE0-D3(BJ)": 75.3, "r²SCAN-D4": 71.2, "ωB97M(2)": 72.7}, {"member": "W(OtBu)5 (X = OtBu, tert-butoxo)", "note": "Without the double hybrid the functionals' values of the barrier still span 56 kJ/mol, and no CCSD(T) decides between them. Its own record has more doubts.", "ωB97M-V": 52.6, "PBE0-D3(BJ)": 54.5, "r²SCAN-D4": 47.3, "ωB97M(2)": 53.5}], "agreement": {"margin": 4.0, "all methods": {"on_each_member's_sign": {"agree": 5, "disagree": 0}, "on_each_pair's_order": {"agree": 7, "disagree": 0, "too_close_to_tell": 3}}, "PBE0-D3(BJ) against ωB97M-V": {"on_each_member's_sign": {"agree": 5, "disagree": 0}, "on_each_pair's_order": {"agree": 7, "disagree": 0, "too_close_to_tell": 3}, "mean_difference": 8.92, "mean_absolute_difference_as_percent_of_the_mean_size": 15.3, "mean_absolute_difference_in_changes_between_members_as_percent_of_their_mean_size": 32.8}, "r²SCAN-D4 against ωB97M-V": {"on_each_member's_sign": {"agree": 5, "disagree": 0}, "on_each_pair's_order": {"agree": 9, "disagree": 0, "too_close_to_tell": 1}, "mean_difference": 2.32, "mean_absolute_difference_as_percent_of_the_mean_size": 7.6, "mean_absolute_difference_in_changes_between_members_as_percent_of_their_mean_size": 31.0}, "ωB97M(2) against ωB97M-V": {"on_each_member's_sign": {"agree": 5, "disagree": 0}, "on_each_pair's_order": {"agree": 9, "disagree": 0, "too_close_to_tell": 1}, "mean_difference": 3.72, "mean_absolute_difference_as_percent_of_the_mean_size": 6.4, "mean_absolute_difference_in_changes_between_members_as_percent_of_their_mean_size": 16.8}}}, {"quantity": "the saddle point's enthalpy over the separate reactants at 298 K, in kJ/mol", "methods_and_checks": ["Single points, in Gaussian bases, on PBE0-D3(BJ) structures, with shared vibrational and spin–orbit terms. CCSD(T) is in a triple-zeta basis, with MP2's correction to quadruple zeta. A member may never have been made. The check that follows covers only the members that are marked as within it. A check on 9 measured activation energies (of β-hydride elimination from alkyls of B, Al and Ga, and of the decay of SiH4, Si2H6 and GeH4) missed its marks, as only 5 gave a saddle in PBE0. With ωB97M-V added for such saddles, 9 of the same cases give one, and ωB97M-V is off by a mean of 10 kJ/mol (6.3%), and most on Si2H6, whose saddle lies under its products. Its changes between like molecules are 83% off, and too few are clear for a verdict."], "members": [{"member": "W(NEtMe)5 (X = NEtMe, ethylmethylamido)", "ωB97M-V": 234.9, "PBE0-D3(BJ)": 227.0, "r²SCAN-D4": 223.5, "ωB97M(2)": 236.1}, {"member": "W(NEt2)5 (X = NEt2, diethylamido)", "ωB97M-V": 272.1, "PBE0-D3(BJ)": 263.1, "r²SCAN-D4": 257.4, "ωB97M(2)": 274.2}, {"member": "W(OEt)5 (X = OEt, ethoxo)", "note": "PBE0-D3(BJ) gave no saddle here that could be followed down to both sides, so for this barrier the structures and vibrations of the saddle and the reactants are ωB97M-V's. The DFT code warned of the saddle in r²SCAN-D4 (changed spin), so that method's value is less sure.", "ωB97M-V": 234.1, "PBE0-D3(BJ)": 236.2, "r²SCAN-D4": 206.1, "ωB97M(2)": 232.2}, {"member": "W(OtBu)5 (X = OtBu, tert-butoxo)", "note": "PBE0-D3(BJ) gave no saddle here that could be followed down to both sides, so for this barrier the structures and vibrations of the saddle and the reactants are ωB97M-V's. Without the double hybrid the functionals' values of the barrier still span 56 kJ/mol, and no CCSD(T) decides between them. The DFT code warned of the saddle in r²SCAN-D4 (changed spin), so that method's value is less sure.", "ωB97M-V": 164.9, "PBE0-D3(BJ)": 151.6, "r²SCAN-D4": 108.9, "ωB97M(2)": 168.1}], "agreement": {"margin": 4.0, "all methods": {"on_each_member's_sign": {"agree": 4, "disagree": 0}, "on_each_pair's_order": {"agree": 5, "disagree": 1}}, "PBE0-D3(BJ) against ωB97M-V": {"on_each_member's_sign": {"agree": 4, "disagree": 0}, "on_each_pair's_order": {"agree": 5, "disagree": 0, "too_close_to_tell": 1}, "mean_difference": -7.03, "mean_absolute_difference_as_percent_of_the_mean_size": 3.6, "mean_absolute_difference_in_changes_between_members_as_percent_of_their_mean_size": 14.7}, "r²SCAN-D4 against ωB97M-V": {"on_each_member's_sign": {"agree": 4, "disagree": 0}, "on_each_pair's_order": {"agree": 5, "disagree": 0, "too_close_to_tell": 1}, "mean_difference": -27.5, "mean_absolute_difference_as_percent_of_the_mean_size": 12.2, "mean_absolute_difference_in_changes_between_members_as_percent_of_their_mean_size": 45.6}, "ωB97M(2) against ωB97M-V": {"on_each_member's_sign": {"agree": 4, "disagree": 0}, "on_each_pair's_order": {"agree": 5, "disagree": 0, "too_close_to_tell": 1}, "mean_difference": 1.15, "mean_absolute_difference_as_percent_of_the_mean_size": 0.9, "mean_absolute_difference_in_changes_between_members_as_percent_of_their_mean_size": 5.0}}}]}